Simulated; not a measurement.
{"film": "amorphous Ga₂O₃", "defect": "one or two trapped holes", "series": "Trapped holes in amorphous Ga₂O₃, from site to site", "method": "Plane-wave PAW DFT in our DFT code, at the one k-point (¼, ¼, ¼) and at the film's own fixed lattice. r²SCAN found the structures, with the middle of a smooth cutoff at 330 eV in the searches and then at 540 eV. HSE06, DD-PBE0 and HISS are single points at those structures, at 510 eV. DD-PBE0 has 1/ε∞ = 0.307 of exact exchange, by the film's calculated ε∞, and HISS is a double range-separated hybrid. An even number of electrons was relaxed without spin, and then tested for a lower magnetic state in r²SCAN, but not in the hybrids. \"HSE06, relaxed\" is no single point, but has each structure converged again in HSE06. At each charge DFT relaxed starting structures about the site. Where a first round of those gave a form of the wanted sort, with an even number of electrons, a learned potential proposed more. The lowest form of that sort was taken, which needn't be the lowest in the cell. Where hops were searched, it then settled, step by step, into any lower minimum that it reaches with its charge kept, either over less than 0.2 eV or, if that minimum is no hop away, by a way no higher than its lowest hop. The film wasn't annealed about it. No atom comes or goes, and charge 0 is the perfect film. At +2 two O are bonded, as a peroxide. The first starts lay within about 3.5 Å of the chosen O, and were followed wherever they relaxed to. At +1 one hole is trapped, within 4.2 Å of the chosen O, and may lie on other atoms. A single hole counts as trapped if two atoms have at least 0.45 of its spin in r²SCAN, by Hirshfeld's moments. r²SCAN tends to spread a hole, and to distort the film too little about it. It may find none where a hybrid would, and the hybrids' single points may bind one too weakly. That, or a missed form, would make the correlation energy U too low. So a hole was also relaxed in HSE06 directly, with the metals pushed back from one O near the defect, and the spin set there. It began from r²SCAN's lowest minimum, or from the form with no hole, and r²SCAN's starts may include its result. In \"HSE06, relaxed\", levels and comparisons between sites take the lower of the two forms, unless that hole went over 4.2 Å away. Where it's over 0.1 eV the lower, those comparisons leave out the other methods' values that involve this charge, as a film's means always do. They leave out those values in every method where HSE06's hole didn't stay at the defect, and r²SCAN's lies over 0.2 eV above one that spread or went elsewhere. A formation energy has the Fermi level at the same method's conduction edge and has Kumagai and Oba's correction for a charge's images. A level (q/q′) is the Fermi level at which those charges' lowest forms tie. Unless they say otherwise, levels are counted from the same method's conduction edge in the perfect cell, with its atoms at rest, so a positive one is in the band. The valence edge is that cell's highest filled level, and a level under it means that the holes would rather be in the band. Two charges' forms may lie at different places, and what is calculated from both then includes the energy of that move. The edges are from a 2×2×2 mesh through Γ. Electrons that spread over more than a quarter of the atoms are the band's, and give no value. Atoms' charges and spins, lengths and harmonic wavenumbers are r²SCAN's, the last with all but the defect's own atoms held. A free energy adds the ideal gases, those atoms' modes and an O₂'s spin states, less the chosen O's three modes for each O of the film that those atoms include or replace, and no other change in the film's vibrations or edges. To see whether the glass itself had relaxed, each of r²SCAN's forms was undone and relaxed, which can miss a gain. A form one hop away wasn't, and may include one. It's the end of a hop that was recorded, and others may end lower. In, Ga and Zn count as bonded to O, F or N within 2.65, 2.35 and 2.5 Å, and to Cl within 0.35 more. Two anions are bonded within 2.1 Å, or 2.3 with Cl. A metal's count of O leaves out an added O₂. Its bond to O is broken or made if it passes that length by 0.15 Å on both sides. Coordinates are in Å from the middle of the defect's anions, or from the O that has most of a lone hole, as are a form's distances to the chosen site and to other forms. The film's change leaves out any atom that is added or taken out, with its bonds.", "film's_making": "The film is modelled by 8 cubic, periodic and stoichiometric cells of 180 atoms, with no surface and no hydrogen of their own. A learned potential cooled each from a melt, at 10 K/ps from 1,900 to 700 K, at no pressure. r²SCAN relaxed the cells to zero pressure, though a cube keeps a shear stress of about 1 GPa, and aged them: it put a vacancy (neutral, and +2) or a proton at each O, or a hydride beside each metal atom, relaxed, undid that and relaxed again, and kept any form that was over 0.04 eV lower with no O–O or metal–metal bond. A wider search can still find lower ones. A sputtered or ALD film isn't made so, and its structure may differ.", "known_errors": "At 30 sites of ten such defects in three compositions, r²SCAN's search was repeated with up to twice the starts and other random shakes. Of their 55 forms, 51 kept their energy within 0.05 eV. The other four differed by 0.3 to 0.5 eV (20 to 35% of r²SCAN's mean gap), two each way, so a search can miss a lower form. In cells four times as large, relaxed again in r²SCAN at the lower cutoff and with no new search, 55 formation energies moved by 0.13 eV, and 39 levels by 0.12 (root mean squares; both about 9% of that gap). Those of charged added O, of two holes and of two trapped electrons moved by up to 0.5. One lone hole spread further there. At the same structures, 16 r²SCAN levels differed in VASP by 0.04 eV, and 47 formation energies by 0.08 (root mean squares; 3 and 6% of that gap). From each method's conduction edge, 27 two-electron levels of added O, and of N, F or Cl in an O's place, lay on average 0.60 eV higher in r²SCAN than in the RPA with G₀W₀'s edge, and 0.42 higher in HSE06 (20 and 14% of G₀W₀'s gap). DD-PBE0's and HISS's differed from the RPA's by 2 and 4% of it (root mean squares).", "lab_check": "No energy or level of this defect in an amorphous film was compared with a measurement, so those and their trends with composition are unchecked. We found no sound measured energy of a peroxide of In, Ga or Zn. In crystals, the enthalpies of making Li₂O₂, SrO₂ and BaO₂ from their metals' oxides and O₂ were compared with measured ones, at 298 K and with r²SCAN's harmonic modes. HSE06's were too high by 0.29 eV for each added O (a root mean square; 49% of their size), which misses our bar of 0.2 eV, DD-PBE0's by 49%, HISS's by 41% and r²SCAN's by 27%. HSE06's changes between metals were off by 17% of the measured changes, within our bar of 50%. In crystalline β-Ga₂O₃ a spin resonance is put down to a hole that traps itself on one O, though that is disputed. r²SCAN's search found none there, which is a miss. HSE06's direct relaxation was added after that, and so doesn't count, but traps one, with its level 0.14 eV (3% of the gap) over the valence edge. HSE06's gap of amorphous InGaZnO₄ is 21% under measured ones, and DD-PBE0's and HISS's are 8 to 9% over.", "cell": {"atoms": "Ga72 O108", "side_Å": 12.82, "film's_density_g/cm³": 5.26}, "site": "cell 4, site 115, an O that was chosen for having the largest share of its cell's highest filled level in r²SCAN, though its defect then led to a lower form of the cell", "that_O_in_the_perfect_film": {"its_metals_(and_how_many_O_each_has)": "Ga at 1.84 Å (5 O), Ga at 1.92 Å (5 O), Ga at 2.11 Å (6 O)", "Bader_charge_e": -1.3, "electron's_potential_energy_over_the_mean_at_O_eV": 0.44, "atoms_within_3.5_Å_of_it_xyz": "O 0.00 0.00 0.00; Ga -1.11 1.10 -0.97; Ga -0.62 -0.67 1.69; Ga 1.86 0.15 -1.00; O 1.82 1.81 0.13; O -2.13 -1.33 0.70; O 0.57 0.91 -2.46; O 1.21 -0.34 2.43; O 1.50 -1.45 -2.04; Ga 1.82 1.35 1.90; O -2.73 1.27 0.03; Ga -1.43 -2.61 -0.45; O 3.05 -0.53 0.41; O 0.32 -3.13 -0.21; O -0.68 2.90 -1.24; O -0.37 -2.40 2.34; O -1.72 -1.96 -2.18; O -2.22 0.88 -2.54"}, "cell's_gap_eV": {"r²SCAN": 2.24, "HSE06": 3.38, "DD-PBE0": 4.68, "HISS": 4.43, "HSE06, relaxed": 3.39}, "calculated_static_permittivity_in_the_correction": 11.1, "charges": [{"charge": "+2", "starting_structures": "50", "it_is": "a peroxide ion", "bonds": ["O–O at 1.529 Å"], "its_anions": [{"atom": "O", "its_metals_(and_how_many_O_each_has)": "Ga at 1.96 Å (5 O), Ga at 2.07 Å (6 O)", "Bader_charge_e": -0.74}, {"atom": "O", "its_metals_(and_how_many_O_each_has)": "Ga at 1.91 Å (4 O), Ga at 2.02 Å (6 O)", "Bader_charge_e": -0.69}], "from_the_chosen_site_Å": 6.07, "film's_change": {"furthest_move": "O by 1.33 Å", "move_over_0.5_Å": "1 O"}, "atoms_within_3.5_Å_xyz": "O -0.18 -0.57 -0.48; O 0.18 0.57 0.48; Ga 1.31 -1.06 0.87; Ga -1.31 0.18 1.61; Ga -0.29 -0.12 -2.38; O -0.56 -1.54 1.80; O -0.63 1.64 -1.84; O 2.54 -0.13 -0.22; O -2.54 0.87 0.38; Ga -1.37 -2.56 0.44; Ga -2.20 2.04 -1.00; O 1.66 -2.79 0.20; Ga 2.81 1.67 0.09; O 0.99 -1.48 -2.75; O -0.60 -3.11 -1.15", "its_own_atoms'_wavenumbers_cm⁻¹": [815, 575, 508, 394, 321, 209], "formation_energy_eV": {"r²SCAN": 4.23, "HSE06": 4.71, "DD-PBE0": 5.8, "HISS": 5.61, "HSE06, relaxed": 4.74}, "of_which_the_images'_correction_in_r²SCAN_eV": 0.52}, {"charge": "+1", "starting_structures": "11, of which 9 trapped their charge on other atoms", "atoms_with_at_least_0.1_of_the_hole's_spin": [{"atom": "O", "its_metals_(and_how_many_O_each_has)": "Ga at 1.85 Å (5 O), Ga at 1.94 Å (5 O)", "Bader_charge_e": -0.94, "spin": 0.58}, {"atom": "O", "its_metals_(and_how_many_O_each_has)": "Ga at 1.90 Å (4 O), Ga at 1.91 Å (5 O), Ga at 1.95 Å (5 O)", "Bader_charge_e": -1.16, "spin": 0.31, "from_the_first_Å": 2.24}], "from_the_chosen_site_Å": 0.29, "film's_change": {"furthest_move": "O by 0.29 Å", "bonds_broken": "1 Ga–O"}, "atoms_within_3.5_Å_xyz": "O 0.00 0.00 0.00; Ga -0.96 1.12 -1.11; Ga -0.37 -0.76 1.74; O -1.77 -1.29 0.49; O 2.00 1.63 -0.01; Ga 2.33 0.11 -1.26; O 1.49 -0.51 2.18; O 0.84 0.84 -2.53; O -2.57 1.26 -0.11; Ga 2.08 1.22 1.79; Ga -1.15 -2.71 -0.61; O 1.77 -1.49 -2.13; O -0.43 2.87 -1.35; O 0.60 -3.17 -0.30; O -1.43 -2.01 -2.30; O -1.15 0.12 3.18; O -0.21 -2.53 2.26; O -1.98 0.84 -2.68; O 3.40 -0.62 0.20; Ga -3.42 -0.33 0.40", "formation_energy_eV": {"r²SCAN": 2.41, "HSE06": 2.84, "DD-PBE0": 3.41, "HISS": 3.37, "HSE06, relaxed": 2.85}, "of_which_the_images'_correction_in_r²SCAN_eV": 0.14, "the_hole_as_it_relaxed_in_HSE06_directly,_with_that_method's_lengths_and_spins": {"atoms_with_at_least_0.1_of_the_hole's_spin": [{"atom": "O", "its_metals_(and_how_many_O_each_has)": "Ga at 1.85 Å (4 O), Ga at 1.95 Å (5 O)", "spin": 0.63}, {"atom": "O", "its_metals_(and_how_many_O_each_has)": "Ga at 1.90 Å (4 O), Ga at 1.91 Å (5 O), Ga at 1.95 Å (5 O)", "spin": 0.29, "from_the_first_Å": 2.19}], "from_the_chosen_site_Å": 0.32, "from_the_other_charges'_forms_Å": {"+2": 6.0}, "film's_change": {"furthest_move": "O by 0.32 Å", "bonds_broken": "1 Ga–O"}, "formation_energy_eV": {"HSE06, relaxed": 2.85}}}], "between_the_charges'_forms_in_r²SCAN_Å": {"+2 and +1": 6.0}, "levels_from_the_conduction_edge_eV": {"(+2/0)": {"r²SCAN": -2.11, "HSE06": -2.35, "DD-PBE0": -2.9, "HISS": -2.81, "HSE06, relaxed": -2.37}, "(+2/+1)": {"r²SCAN": -1.82, "HSE06": -1.87, "DD-PBE0": -2.4, "HISS": -2.24, "HSE06, relaxed": -1.88}, "(+1/0)": {"r²SCAN": -2.41, "HSE06": -2.84, "DD-PBE0": -3.41, "HISS": -3.37, "HSE06, relaxed": -2.85}}, "those_levels_over_the_valence_edge_eV": {"(+2/0)": {"r²SCAN": 0.12, "HSE06": 1.03, "DD-PBE0": 1.78, "HISS": 1.62, "HSE06, relaxed": 1.02}, "(+2/+1)": {"r²SCAN": 0.42, "HSE06": 1.51, "DD-PBE0": 2.28, "HISS": 2.19, "HSE06, relaxed": 1.51}, "(+1/0)": {"r²SCAN": -0.17, "HSE06": 0.55, "DD-PBE0": 1.27, "HISS": 1.06, "HSE06, relaxed": 0.54}}, "correlation_energy_U,_the_second_electron's_level_less_the_first's_eV": {"r²SCAN": -0.58, "HSE06": -0.97, "DD-PBE0": -1.01, "HISS": -1.13, "HSE06, relaxed": -0.97}, "notes": ["Adding this defect and undoing it lowered the cell by 0.54 eV in r²SCAN, so the search began again from the lower cell, in which the chosen O may have moved, and all values are counted from that.", "At charge +1, r²SCAN's search also reached a form that is 0.37 eV lower, but isn't counted, as it traps its charge on other atoms.", "In r²SCAN the level (+1/0) is under the valence edge, so that charge's holes would rather be in the band."], "note_on_the_runs": "A run of rough relaxations has up to four, with the time of all and the steps of the longest.", "run_times": ["rough r²SCAN relaxations of a search, in our DFT code, 47 runs (180 atoms): 77 to 1,652 s each on 4 vCPUs (AMD EPYC, Intel Xeon).", "relaxations with a learned potential, and not DFT, 2 runs (180 atoms): 6 to 7 s each on one shared H100.", "r²SCAN relaxation and single point, in our DFT code, 3 runs (180 atoms): 134 to 395 s each on 8 vCPUs (AMD EPYC).", "single points in HSE06, DD-PBE0, HISS, with the search for lower states, in our DFT code, 3 runs (180 atoms): 47 to 123 s each on one H100.", "HSE06 relaxation and single point, in our DFT code, 4 runs (180 atoms): 21 to 50 s each on one H100.", "r²SCAN force constants by finite differences, in our DFT code, 2 runs (180 atoms): 561 to 970 s each on 8 vCPUs (Intel Xeon).", "r²SCAN relaxation and single point, in our DFT code (180 atoms): 11 s on one H200.", "rough r²SCAN relaxations of a search, in our DFT code (180 atoms): 8 s on one H200.", "single points in r²SCAN, HSE06, DD-PBE0, HISS, with the search for lower states, in our DFT code (180 atoms): 128 s on one H100.", "single points in HSE06, with the search for lower states, in our DFT code (180 atoms): 38 s on one H100."]}